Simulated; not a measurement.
{"formula": "NaCu4Sb2", "space_group": "R-3m", "property": "Bader charges", "method": {"name": "r²SCAN, with Bader's analysis of the density", "program": "our DFT code", "known_error": "In our tests on over 100 crystals, our DFT code's and VASP's mean charges of an element differed by 0.01 e in the median, and by about 0.3 e at most, in perchlorates, where our DFT code's match a calculation with all the electrons."}, "notes": ["Sites are numbered by element in the order of the structure's list, and are given only where an element's atoms differ by 0.05 e or more.", "A Bader charge is not an oxidation state: in a salt it's usually smaller, and in an alloy it also counts how the atoms share the space.", "Our own script averages the atoms' charges, and gives any maximum of the density on a bond between two like atoms of a non-metal or metalloid to those atoms.", "Electrons between the atoms, as in an electride, count as an atom's unless the density has a maximum there.", "The values leave out spin–orbit coupling."], "structure": {"cell": {"a": 4.239, "c": 25.432}, "sites": [["Na", "3a", 0, 0, 0], ["Cu", "6c", 0, 0, 0.1431], ["Cu", "6c", 0, 0, 0.4505], ["Sb", "6c", 0, 0, 0.2481]], "relaxed_in": "r²SCAN", "starting_structure": "a calculated one from the Materials Project"}, "values": {"mean_charges_e": {"Na": 0.85, "Cu": 0.01, "Sb": -0.44}, "charges_of_unlike_sites_e": {"Cu1": 0.09, "Cu2": -0.06}, "mean_basin_volumes_Å3": {"Na": 10.4, "Cu": 13.5, "Sb": 33.8}}, "ground_state": {"method": "r²SCAN", "program": "our DFT code", "energy_above_hull_meV_per_atom": 10, "magnetic_order": "none"}, "run_times": {"this_property": ["Our DFT code, r²SCAN single point with Bader charges (7 atoms, 722 k-points): 19 s on 4 vCPUs (AMD EPYC)."]}}